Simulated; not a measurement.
{"step": "SiH2Cl2* → SiH2Cl* + Cl*", "covered_by": "Pt*, 28 in the cell, or 17.7 a nm²", "face": "PtSi(011)", "about": "Part of a network of reactions for the thermal atomic layer deposition of PtSi on itself. The slab was cut from the crystal at rev-vdW-DF2's lattice (a = 5.657, b = 3.626, c = 5.967 Å), and is 8.2 Å thick, with its lowest 50% of atoms held and Si outermost. In rev-vdW-DF2 it had the lowest surface energy of 37 endings of 9 low-index faces that aren't polar, each in its smallest cell, at chemical potentials midway between those of the film's equilibria with its two neighbouring solids. In rev-vdW-DF2's tests of this slab with Cl, CO and an adatom, a finer k-mesh than the energies' moved an energy of adsorption by up to 0.02 eV (1.4%), and more held layers by 0.11 eV (9.7%), where the percentages are of those energies' mean size.", "method": "Plane-wave PAW DFT in our DFT code. rev-vdW-DF2 made the structures and vibrations, from starts that learned potentials proposed, and r²SCAN+rVV10, optB88-vdW and RPBE are single points on those structures. optB88-vdW is close kin to rev-vdW-DF2, so their agreement shows little. RPBE has no dispersion, so it binds large fragments too weakly, to the slab and to each other. A star marks what is adsorbed. Energies are electronic, with no zero-point energy unless they say so. PET-MAD ran with D3 dispersion. The slab is Pt48Si48, with its lowest 48 atoms held, in a cell of 1.58 nm² by 27.5 Å, with a dipole correction. Its k-mesh is 2×2 shifted for structures and 2×2 shifted for energies, which are extrapolated from a Gaussian smearing of 0.2 eV. Each energy had a search for lower electronic states. rev-vdW-DF2's also tested for a magnet, and the other methods have spin only where it found one. In a bond or a structure the slab's atoms are marked (s) and the layer's (l), and z is from the slab's highest atom under the layer alone. Atoms count as bonded within 1.22 times the sum of their covalent radii plus 0.1 Å, and hollows of different stacking aren't told apart. Wavenumbers are with the slab held still, so by the reduced mass the stretch of a bond to one of its atoms is too low, by up to about half where that atom is much the lighter. The layer is held still too, so the stretch of a heavy atom's bond to one of its light atoms can be several times too low. The layer serves as the surface. Its atoms stay near their places in the lowest arrangement found in which all touch the slab, and none of the slab's moves by over about 1.8 Å. Each energy is taken against that layer alone. Whatever the equation names is added to the whole layer. Whether such a layer would form, or last at a process's temperature, isn't tested here. Each reactant and product is at its lowest found, in a cell of its own with the whole layer. But SiH2Cl2* was sought by landing the free molecule, so a lower form may lie behind a barrier. A path may pass through such a form, and the values still count from the given one.", "the_layer_alone_in_rev-vdW-DF2": {"copies_by_their_bonds": {"Pt to 1 Si": 14, "Pt to 1 Pt and 2 Si": 4, "Pt to 2 Pt and 1 Si": 4, "Pt to 1 Pt and 1 Si": 4, "Pt to 3 Pt and 2 Si": 2}, "contacts_of_bonding_length_between_copies": {"Pt–Pt": 84}, "it_rebuilds_the_face": "It moves atoms of the slab by up to about 1.1 Å."}, "search": "The learned potential PET-MAD began 36 scans and 80 guesses with the bonds half made, and refined the lowest. DFT tried 3 of its lowest paths, and a lower one may exist. Moves between sites are taken to be faster than the step.", "known_errors": ["Against 15 barriers of small molecules on Ru, Rh, Ir and NiAl, derived from measurements (three are those of functionals that match molecular beams, one of them RPBE), the mean absolute error was 0.41 eV (46% of the mean size) in rev-vdW-DF2, 0.50 (55%) in r²SCAN+rVV10, 0.35 (39%) in optB88-vdW and 0.16 (18%) in RPBE. On average rev-vdW-DF2 put the 7 from the gas 0.56 eV (77%) too low, the 5 splittings on the surface 0.29 eV (31%) too low and the 3 recombinations 0.28 eV (22%) too high. In rev-vdW-DF2, 29 differences between them of over 0.2 eV (0.87 on average) were 58% off, and 86% had the right sign. So rev-vdW-DF2 missed our pass mark (0.2 eV and 25%, with differences under 50% off and 85% right in sign). RPBE met it. Trends between faces are barely tested. No measured case had a halogen, a precursor or a large ligand, or was on Mo or a silicide.", "That check is of clean faces. Among spectators only two values were checked, water's binding among O on Ru and CO's barrier to burning among O on Rh (with 0.44 of a layer, against the measured 0.5), and the mean absolute error was 0.18 eV (20% of the mean size) in rev-vdW-DF2, 0.33 (37%) in r²SCAN+rVV10, 0.18 (21%) in optB88-vdW and 0.27 (30%) in RPBE. These are too few for a pass.", "A lower arrangement may exist. A fragment that is no step's reactant has seldom had such a start.", "Of 161 random states and tops on covered faces, a search twice as long from another seed found one lower by over 0.1 eV for 29 (18%), by 1.12 eV at most, and only a higher one for 25. It found one for 1 of the 2 that had none.", "In 14 random cases with no spin in the narrower cells, VASP's r²SCAN+rVV10 gave the saddles' heights over their two ends within 0.008 eV of this program's on average (1.0% of their mean size), and 0.04 eV at worst."], "outcome": "On the lowest proposed path DFT couldn't converge this step's saddle, so the barrier is only an estimate, which may be too high or too low. The top is no stationary point: DFT relaxed it with its reacting coordinates held where PET-MAD's path was highest, and with springs on any other bond within the adsorbate that was about to part. ", "top_above_the_reactants_eV": {"clean": {"rev-vdW-DF2": 0.43, "r²SCAN+rVV10": 0.42, "optB88-vdW": 0.52, "RPBE": 0.67}}, "top_above_the_free_molecule_eV": {"clean": {"rev-vdW-DF2": 0.07, "r²SCAN+rVV10": 0.01, "optB88-vdW": 0.06, "RPBE": 0.89}}, "top_above_the_products_eV": {"clean": {"rev-vdW-DF2": 1.76, "r²SCAN+rVV10": 2.0, "optB88-vdW": 1.79, "RPBE": 2.0}}, "reaction_energy_eV": {"covered": {"rev-vdW-DF2": -0.77, "r²SCAN+rVV10": -0.82, "optB88-vdW": -0.7, "RPBE": -0.77, "range": "0.12 eV, 16% of their mean size (0.12 eV without RPBE)", "signs": "agree"}, "clean": {"rev-vdW-DF2": -1.33, "r²SCAN+rVV10": -1.58, "optB88-vdW": -1.27, "RPBE": -1.34}}, "in_rev-vdW-DF2": {"apart": {"SiH2Cl2*": "Cl to 1 Pt", "Cl*": "Cl to 2 Pt", "SiH2Cl*": "Si to 2 Pt; Cl to 1 Pt"}, "at_the_top": {"bonds_to_the_slab_Å": "none, and the nearest contact is 2.00 Å", "own_bonds_Å": {"Cl1–Si2": 2.07, "Si2–H3": 1.52, "Si2–H4": 1.48, "Si2–Cl5": 2.13}, "bader_charge_e": 0.06, "bader_charges_e": {"Cl1": -0.7, "Si2": 2.64, "H3": -0.57, "H4": -0.61, "Cl5": -0.7}, "work_function_eV": {"the_layer_alone": 5.58, "with_it": 5.28}, "wavenumbers_cm-1": "28 38 53 60 69 121 176 422 505 512 632 763 816 1866 2209", "structure_Å": "Cl1 0.00 0.00 4.86; Si2 -1.05 1.68 4.26; H3 -1.48 1.49 2.82; H4 -2.18 1.89 5.20; Cl5 0.24 3.37 4.35"}}, "notes": ["SiH2Cl2* is bound differently on the clean face (no bond to the slab), so the two faces' values are of unlike states.", "SiH2Cl2* is taken as it lands from the gas, with no full bond from its Si to the slab. A form with one may be much lower, and may be the one in which it lands on another face.", "Past the top further bonds part, to give SiCl* + Cl* + 2 H*, so the path doesn't end at the equation's products.", "In RPBE the reactant lies above the free molecule at this structure, so barriers and rates from that state mean little there."], "doubts": ["Some of these results are doubtful; see the notes after them."], "notes_on_the_results": {"doubts": ["In rev-vdW-DF2 1 of 5 starts of SiH2Cl2* didn't stay as they were. The lowest of those became SiHCl2* + H*, 0.99 eV below the given state, which may be short-lived.", "On PET-MAD 50 of 112 starts of SiH2Cl2* broke up, so it may split as it lands. Its state is only the lowest that stayed whole.", "In rev-vdW-DF2 1 of 5 starts of SiH2Cl* didn't stay as they were. The lowest of those became SiHCl* + H*, 0.54 eV below the given state, which may be short-lived."]}, "run_times": ["a search for a fragment's layers with the learned potential PET-MAD (128 atoms): 9,086 s on 16 vCPUs (AMD EPYC).", "anneals by molecular dynamics, and relaxations with a learned potential, and not DFT (124 atoms): 121 s on one shared H100.", "relaxations with a learned potential, and not DFT (124 atoms): 1 s on one shared H100.", "rev-vdW-DF2 relaxation of a slab in our DFT code, 4 runs (124 atoms): 258 to 484 s each on 16 vCPUs (AMD EPYC).", "rev-vdW-DF2 single point on a slab in our DFT code, with a search for lower electronic states, 4 runs (124 to 129 atoms): 82 to 1,051 s each on 16 vCPUs (AMD EPYC, Intel Xeon).", "a search for a fragment's poses with the learned potential PET-MAD (129 atoms): 829 s on 16 vCPUs (AMD EPYC).", "a search for a step's saddles with the learned potential PET-MAD (129 atoms): 4,421 s on 16 vCPUs (Intel Xeon).", "rev-vdW-DF2 search for a saddle and its ends in our DFT code, with the learned potential PET-MAD choosing the steps (129 atoms): 15,302 s on 16 vCPUs (Intel Xeon).", "r²SCAN+rVV10 single point on a slab in our DFT code, with a search for lower electronic states, 2 runs (124 to 129 atoms): 338 to 641 s each on 16 vCPUs (Intel Xeon).", "optB88-vdW single point on a slab in our DFT code, with a search for lower electronic states, 2 runs (124 to 129 atoms): 125 to 150 s each on 16 vCPUs (Intel Xeon).", "RPBE single point on a slab in our DFT code, with a search for lower electronic states, 2 runs (124 to 129 atoms): 66 to 104 s each on 16 vCPUs (Intel Xeon).", "rev-vdW-DF2 force constants of an adsorbate by finite differences in our DFT code (129 atoms): 1,158 s on 16 vCPUs (Intel Xeon)."]}